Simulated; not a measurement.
{"what": "the Si 2p and O 1s XPS lines at a defect", "defect": "a dangling bond on Si, backed by two Si and one O", "place": "0.6 Å into the Si from interface 1, the upper (001) face of Si under SiO₂", "stack": "HfO₂/SiO₂ on Si(001) (model 2)", "series": ["XPS lines: the dangling bonds of one stack, in a stack of HfO₂/SiO₂ on Si(001) (model 2)"], "model": "The clean cell has 289 atoms and is 10.9 × 10.9 Å in the plane. It repeats 16 Å of Si, 6 Å of amorphous SiO₂, 11 Å of amorphous HfO₂ and 6 Å of amorphous SiO₂, with no vacuum. The cell is a periodic stack of 16 Å of Si(001), at its own r²SCAN lattice in the plane, and 11 Å of amorphous HfO₂, of about 9.3 g/cm³, with 6 Å of amorphous SiO₂ between them on each side. The channel's two faces have 24 Si–O and 4 Si–H bonds, and 2 Si–Si between their own atoms. The film has just enough oxygen to close every shell. The learned potentials NEP89 and PET-MAD melted the film and cooled it over about 160 ps, with restraints that kept the faces' chosen bonds, the layers and a small dipole, and kept it from crystallising. It was chosen from several such quenches for a clean gap and a weak field in the channel, in r²SCAN. r²SCAN made and undid 48 defects in it, to let it settle, and relaxed its atoms and its period. A real interface has many local structures, and this is only one model. The disorder of so small a cell leaves a built-in field of about 0.6 V/nm in the film, in HSE06, which shifts its levels with depth.", "method": "XPS binding energies by ΔSCF in VASP 6.6.1, with plane waves to 420 eV and PAW potentials, in the screened hybrid HSE06, the meta-GGA r²SCAN and the GGA PBEsol, each self-consistent. A binding energy is the total energy with one core electron taken from one atom, less the ground state's, with the atoms held. The valence electrons relax about the hole. The hole is spherical and has no spin, and the other core electrons are frozen, so there are no multiplets, spin–orbit splittings, satellites or widths. The structures were relaxed beforehand in our DFT code's HSE06. The runs have the one k-point (¼, ¼, ¼). The electron leaves the cell, and the hole's periodic images are removed by this study's own solution of Komsa and Pasquarello's model, with the layers' calculated optical permittivities. That leaves a lone hole at its nearest interface, with the thick layer on each side going on for ever, and with any layer of under 8.5 Å between them as it is. No layer has free carriers. The defect has the lowest form that a search found near its site, from starts that were built by rule or proposed by learned potentials. It's named as it was built, and its bonds show what it became. Only a few of the added and near atoms have a hole. Most near ones were picked for a bond to an added atom or for the largest change of their potential in our DFT code, so they aren't typical. Each charge has the spin that a search for lower electronic states found in our DFT code, and keeps it with the hole. Of the charges that stayed at the defect, those given are up to three that HSE06 has lowest as the Fermi level crosses the gap of Si, with the one at its top, and the neutral one of a bare O vacancy. None under −4 was tried, and those over +4 only for some impurities and added protons. The defect's own images are removed by that model too, with static permittivities, and its cell is lined up with the clean stack at the far atoms. The PAW files are H, Hf_sv_GW, O and Si_GW. VASP's warning from BRMIX comes once, as a charged cell's run starts from neutral atoms' densities, and is harmless there. Where mixing didn't settle, a run went on by direct minimisation, and any error from FEXCP is that first try's.", "known_errors": "Against measurements, this study's HSE06 values (r²SCAN's at metals) were off on average by 0.32 eV (28.4%) in 55 shifts of atoms at interfaces or defects (with the right sign in 50 of the 51 of 0.3 eV or more), 0.33 eV (12.1%) in 16 shifts between layers (with the right sign in 16 of the 16 of 0.3 eV or more) and 0.42 eV (42% of a typical shift of 1 eV) in 38 lines counted from another element's or from a metal's Fermi level. Our marks are 25% with nine right signs in ten for each of the first two groups, and 0.5 eV for the third. By those, the first misses. Without GeO₂'s values, whose miss led us to change Ge's PAW file, the first group was 0.29 eV (26.6%) off, and the first misses. 49 more measured values have no calculated one. A measured peak's assignment to a bonding is itself often inferred, and some were measured on another shell, as Ga's and Ge's 3d. Of the shifts in the first two groups, Si's 36 were 0.20 eV (10.8%) off; O's 12 were 0.50 eV (32.1%) off. As a test of the frozen core, HSE06's shifts between gas molecules were set against all-electron ΔSCF in PySCF: Si 2p was, on average over 5 shifts, 0.26 eV (12%) too large; O 1s was, on average over 15 shifts, 0.02 eV (1%) off. In r²SCAN, a cell of twice the area moved six shifts in three clean stacks by up to 0.04 eV (4% of a shift of 1 eV), and a 4 × 4 mesh of k-points by up to 0.01. A shift between two layers includes this model's interface dipole. Its error can only be judged from the band offsets, which have the functional's own error too. In our DFT code's HSE06 its barrier for holes from Si into amorphous SiO₂, as a mean over its interfaces, is 0.63 eV (14%) under the median of 4 laboratories' measurements. In our DFT code's HSE06 its barrier for holes from amorphous HfO₂ into amorphous SiO₂, as a mean over its interfaces, is 0.32 eV (32%) under the median of 2 laboratories' measurements. Over this study's defects the size checks average 0.02, 0.03 and 0.07 eV at charges 0, ±1 and ±2 (about 9, 3 and 6% of the initial-state changes), though far-reaching forms have none. At ±3 and ±4, where few have one, the correction for the defect's images averages 0.4 eV (25%). No higher charge has one, so those are the least sure. ", "notes": ["An unpaired electron splits the lines of the atoms that it lies on, and the values are of the mean.", "A hole and its periodic images can pull an empty level under the filled ones, and the lowest state then has electrons in that level, which sudden photoemission need not put there. Where that happened or was likely, or the run didn't settle, the value is instead that of the state which direct minimisation reaches from the ground state's orbitals, with no empty bands, of which VASP warns. That is so in PBEsol for O171 in the clean stack and O240 in the clean stack.", "No value is given where the far atoms' levels don't move as a lone hole would move them, so that its images can't be removed. That is so in PBEsol for O133 in the clean stack.", "No value is given where it wasn't run, as r²SCAN's hole had drawn electrons into an empty level. That is so in HSE06 for Si89 in charge +1 and Si89 in charge 0.", "No value is given where the hole pulls an empty level under the filled ones, and draws electrons into it, which sudden photoemission need not do. That is so in r²SCAN and PBEsol for Si89 in charge +1, O97 in charge +1 and Si89 in charge 0, and in PBEsol for O97 in charge 0.", "No value is given where a run didn't converge or gave no result. That is so in HSE06 for O97 in charge +1."], "conventions": "A shift is positive where the binding energy is higher, and counts from a layer's mean line in the clean stack: Si 2p from that of the Si and O 1s from that of the amorphous SiO₂ between interfaces 1 and 2. A mean line is that of the layer's regular inner atoms, with their mean initial state and the mean screening of up to three of them. A shift's initial-state part is that of the core's Kohn–Sham level in the ground state, and its final-state part is the rest, which comes from how the hole is screened. Each binding energy is calculated as a difference from the same line in a gas, and put on an absolute scale by the measured Si 2p at 107.3 eV in SiH₄ (as given in Ozaki, arXiv:1607.05544, 2016) and O 1s at 539.9 eV in H₂O (as given in Huang, J. Chem. Theory Comput., 20, 7990, 2024). A shift uses no measured value. The valence edge of Si is its bulk's, at the layer's middle in the clean stack, in each functional's own bands, and a crystal's includes spin–orbit coupling. Its distance from this cell's last filled level is our DFT code's, with r²SCAN's for PBEsol. A measurement from the Fermi level is higher by that level's height over the edge. An IAO charge is an atom's charge in our DFT code's intrinsic atomic orbitals, in HSE06, without the hole. Atoms keep their numbers in the clean stack. A depth counts from the plane that divides two layers, which an interface's own atoms can lie on either side of. Interface 1 is the upper (001) face of Si under SiO₂. Interface 2 is the first interface of SiO₂ with HfO₂. Interface 3 is the second interface of SiO₂ with HfO₂. Interface 4 is the lower (001) face of Si under SiO₂. Added atoms follow the last. A change is an atom's binding energy with the defect, less its own in the clean stack. Places in Å count from the defect's centre, with z across the layers. In the model of the images the defect is three Gaussian charges of either sign, at that centre and 4 Å above and below it, which add up to its own and are fitted to the far atoms' levels. A size check is what a cell of twice the area, relaxed again, would add to a line's initial-state part, going by the potential at that atom in our DFT code's HSE06. The values don't include it.", "mean_lines_of_the_clean_stack": [{"line": "Si 2p", "layer": "Si", "inner_atoms": 64, "of_which_a_hole_counts_in_the_mean": 1, "shift_eV": "the zero", "Si 2p binding energy from the valence edge of Si, eV": {"HSE06": 99.16, "r²SCAN": 99.3, "PBEsol": 99.61}, "standard_deviation_of_their_initial_state_shifts_in_PBEsol_eV": 0.07, "slope_of_the_layer's_initial_state_shifts_along_z_in_PBEsol_eV_per_nm": 0.09, "part of the line that is screening by the other layers, in the continuum model, eV": 0.03}, {"line": "Si 2p", "layer": "amorphous SiO₂ between interfaces 1 and 2", "inner_atoms": 9, "of_which_a_hole_counts_in_the_mean": 3, "shift_eV": {"HSE06": 4.05, "r²SCAN": 4.13, "PBEsol": 3.73}, "Si 2p binding energy from the valence edge of Si, eV": {"HSE06": 103.21, "r²SCAN": 103.43, "PBEsol": 103.33}, "standard_deviation_of_their_initial_state_shifts_in_PBEsol_eV": 0.23, "slope_of_the_layer's_initial_state_shifts_along_z_in_PBEsol_eV_per_nm": -0.11, "part of the line that is screening by the other layers, in the continuum model, eV": -0.47}, {"line": "O 1s", "layer": "amorphous SiO₂ between interfaces 1 and 2", "inner_atoms": 13, "of_which_a_hole_counts_in_the_mean": 3, "shift_eV": "the zero", "O 1s binding energy from the valence edge of Si, eV": {"HSE06": 532.25, "r²SCAN": 532.54, "PBEsol": 532.67}, "standard_deviation_of_their_initial_state_shifts_in_PBEsol_eV": 0.13, "slope_of_the_layer's_initial_state_shifts_along_z_in_PBEsol_eV_per_nm": -0.11, "part of the line that is screening by the other layers, in the continuum model, eV": -0.52}, {"line": "O 1s", "layer": "amorphous HfO₂", "inner_atoms": 31, "of_which_a_hole_counts_in_the_mean": 3, "shift_eV": {"HSE06": -1.71, "r²SCAN": -1.77, "PBEsol": -1.64}, "O 1s binding energy from the valence edge of Si, eV": {"HSE06": 530.54, "r²SCAN": 530.77, "PBEsol": 531.03}, "standard_deviation_of_their_initial_state_shifts_in_PBEsol_eV": 0.25, "slope_of_the_layer's_initial_state_shifts_along_z_in_PBEsol_eV_per_nm": -0.56, "part of the line that is screening by the other layers, in the continuum model, eV": 0.01}, {"line": "Si 2p", "layer": "amorphous SiO₂ between interfaces 3 and 4", "inner_atoms": 10, "of_which_a_hole_counts_in_the_mean": 3, "shift_eV": {"HSE06": 3.47, "r²SCAN": 3.58, "PBEsol": 3.23}, "Si 2p binding energy from the valence edge of Si, eV": {"HSE06": 102.63, "r²SCAN": 102.89, "PBEsol": 102.83}, "standard_deviation_of_their_initial_state_shifts_in_PBEsol_eV": 0.31, "slope_of_the_layer's_initial_state_shifts_along_z_in_PBEsol_eV_per_nm": 0.22, "part of the line that is screening by the other layers, in the continuum model, eV": -0.57}, {"line": "O 1s", "layer": "amorphous SiO₂ between interfaces 3 and 4", "inner_atoms": 15, "of_which_a_hole_counts_in_the_mean": 3, "shift_eV": {"HSE06": -0.4, "r²SCAN": -0.38, "PBEsol": -0.34}, "O 1s binding energy from the valence edge of Si, eV": {"HSE06": 531.84, "r²SCAN": 532.16, "PBEsol": 532.34}, "standard_deviation_of_their_initial_state_shifts_in_PBEsol_eV": 0.23, "slope_of_the_layer's_initial_state_shifts_along_z_in_PBEsol_eV_per_nm": 0.22, "part of the line that is screening by the other layers, in the continuum model, eV": -0.47}], "the_same_atoms_in_the_clean_stack": [{"atom": "Si89", "place": "0.5 Å into the Si from interface 1", "bonds_angstrom": {"H100": 1.488, "O97": 1.649, "Si83": 2.331, "Si86": 2.332}, "iao_charge": 0.68, "Si 2p shift, eV": {"HSE06": 1.14, "r²SCAN": 1.19, "PBEsol": 1.02}, "parts_of_PBEsol's_shift_eV": {"initial_state": 0.43, "final_state": 0.59}}, {"atom": "O97", "place": "at interface 1", "bonds_angstrom": {"Si96": 1.634, "Si89": 1.649}, "bond_angles_degrees": [149], "iao_charge": -0.9, "O 1s shift, eV": {"HSE06": -1.18, "r²SCAN": -1.15, "PBEsol": -1.13}, "parts_of_PBEsol's_shift_eV": {"initial_state": -0.12, "final_state": -1.01}}], "with_the_defect": [{"charge": "+1", "net_spin_moment_mu_B": 0, "Fermi levels at which our DFT code's HSE06 has it lowest of the charges that stayed at the defect, in eV over the valence edge of Si where that layer comes nearest, in a gap of 1.13 eV": [0.0, 0.25], "place": "1.0 Å into the Si from interface 1", "atoms_with_a_hole": [{"atom": "Si89", "which": "0.0 Å from the defect's centre", "place": "1.0 Å into the Si from interface 1", "bonds_angstrom": {"O97": 1.605, "Si83": 2.275, "Si86": 2.281}, "bond_angles_degrees": [114, 115, 124], "iao_charge": 0.85, "size_check_eV": -0.03}, {"atom": "O97", "which": "1.6 Å from the defect's centre", "place": "0.1 Å into the Si from interface 1", "bonds_angstrom": {"Si89": 1.605, "Si96": 1.673}, "bond_angles_degrees": [139], "iao_charge": -0.86, "size_check_eV": -0.02}], "near_atoms_angstrom": {"Si89": [0.0, 0.0, 0.0], "O97": [-0.96, -0.92, 0.9], "Si83": [1.77, -1.07, -0.95], "Si86": [-1.06, 1.79, -0.93], "Si96": [-2.26, -1.96, 0.71], "Si75": [0.22, -2.46, -2.13], "Si78": [-2.49, 0.34, -2.15], "Si74": [3.02, 0.42, -2.25], "Si73": [0.44, 3.06, -2.2], "Si72": [-1.1, -1.04, -3.48], "Si94": [-2.14, 3.2, 0.61], "Si88": [-1.15, -3.71, -0.61], "O105": [-2.43, 2.39, 1.98], "Si92": [3.23, -2.24, 0.45], "Si87": [-3.85, -0.91, -0.65], "O103": [2.44, -2.89, 1.69], "O107": [-2.89, -2.04, 2.21]}, "PBEsol's initial-state changes of the near atoms' lines, with no hole, eV": {"Si89 2p": 1.39, "O97 1s": 0.99, "Si83 2p": 0.72, "Si86 2p": 0.69, "Si96 2p": 0.5, "Si75 2p": 0.53, "Si78 2p": 0.49, "Si74 2p": 0.35, "Si73 2p": 0.35, "Si72 2p": 0.35, "Si94 2p": 0.44, "Si88 2p": 0.36, "O105 1s": 0.32, "Si92 2p": 0.46, "Si87 2p": 0.34, "O103 1s": 0.33, "O107 1s": 0.33}}, {"charge": "0", "net_spin_moment_mu_B": 1, "hirshfeld_spins_in_dft's_HSE06": {"Si89": 0.59}, "Fermi levels at which our DFT code's HSE06 has it lowest of the charges that stayed at the defect, in eV over the valence edge of Si where that layer comes nearest, in a gap of 1.13 eV": [0.25, 1.09], "place": "0.6 Å into the Si from interface 1", "atoms_with_a_hole": [{"atom": "Si89", "which": "0.0 Å from the defect's centre", "place": "0.6 Å into the Si from interface 1", "bonds_angstrom": {"O97": 1.653, "Si83": 2.327, "Si86": 2.327}, "bond_angles_degrees": [106, 108, 110], "iao_charge": 0.52, "size_check_eV": 0.0}, {"atom": "O97", "which": "1.7 Å from the defect's centre", "place": "at interface 1", "bonds_angstrom": {"Si96": 1.638, "Si89": 1.653}, "bond_angles_degrees": [149], "iao_charge": -0.89, "O 1s shift, eV": {"HSE06": -1.28, "r²SCAN": -1.25}, "change_eV": {"HSE06": -0.09, "r²SCAN": -0.1}, "size_check_eV": 0.0}], "near_atoms_angstrom": {"Si89": [0.0, 0.0, 0.0], "O97": [-1.12, -1.07, 0.57], "Si86": [-1.17, 1.54, -1.29], "Si83": [1.5, -1.19, -1.32], "Si96": [-2.38, -2.08, 0.29], "Si75": [0.08, -2.6, -2.55], "Si78": [-2.63, 0.2, -2.56], "O105": [-2.61, 2.25, 1.54], "Si94": [-2.28, 3.01, 0.14], "Si92": [3.04, -2.38, -0.03], "Si74": [2.82, 0.23, -2.64], "Si73": [0.25, 2.87, -2.59], "O103": [2.31, -3.07, 1.24], "O107": [-3.08, -2.21, 1.78], "Si88": [-1.32, -3.85, -1.05], "O221": [0.25, -3.18, 2.82], "Si72": [-1.26, -1.2, -3.89]}, "PBEsol's initial-state changes of the near atoms' lines, with no hole, eV": {"Si89 2p": 0.09, "O97 1s": 0.08, "Si86 2p": 0.05, "Si83 2p": 0.06, "Si96 2p": 0.02, "Si75 2p": 0.02, "Si78 2p": 0.01, "O105 1s": 0.0, "Si94 2p": -0.01, "Si92 2p": 0.0, "Si74 2p": 0.0, "Si73 2p": 0.0, "O103 1s": 0.0, "O107 1s": 0.02, "Si88 2p": 0.01, "O221 1s": 0.0, "Si72 2p": 0.0}}, {"charge": "−1", "net_spin_moment_mu_B": 0, "Fermi levels at which our DFT code's HSE06 has it lowest of the charges that stayed at the defect, in eV over the valence edge of Si where that layer comes nearest, in a gap of 1.13 eV": [1.1, 1.13], "place": "0.2 Å into the Si from interface 1", "atoms_with_a_hole": [{"atom": "Si89", "which": "0.0 Å from the defect's centre", "place": "0.2 Å into the Si from interface 1", "bonds_angstrom": {"O97": 1.72, "Si83": 2.401, "Si86": 2.402}, "bond_angles_degrees": [95, 97, 98], "iao_charge": 0.17, "Si 2p shift, eV": {"HSE06": -0.56, "r²SCAN": -0.5, "PBEsol": -0.5}, "parts_of_PBEsol's_shift_eV": {"initial_state": -0.78, "final_state": 0.28}, "change_eV": {"HSE06": -1.7, "r²SCAN": -1.69, "PBEsol": -1.52}, "parts_of_PBEsol's_change_eV": {"initial_state": -1.21, "final_state": -0.31}, "size_check_eV": 0.01}, {"atom": "O97", "which": "1.7 Å from the defect's centre", "place": "0.1 Å into the amorphous SiO₂ from interface 1", "bonds_angstrom": {"Si96": 1.61, "Si89": 1.72}, "bond_angles_degrees": [159], "iao_charge": -0.9, "O 1s shift, eV": {"HSE06": -2.31, "r²SCAN": -2.25, "PBEsol": -2.17}, "parts_of_PBEsol's_shift_eV": {"initial_state": -0.94, "final_state": -1.23}, "change_eV": {"HSE06": -1.13, "r²SCAN": -1.1, "PBEsol": -1.04}, "parts_of_PBEsol's_change_eV": {"initial_state": -0.82, "final_state": -0.22}, "size_check_eV": 0.0}], "near_atoms_angstrom": {"Si89": [0.0, 0.0, 0.0], "O97": [-1.23, -1.17, 0.24], "Si86": [-1.18, 1.34, -1.61], "Si83": [1.29, -1.2, -1.63], "Si96": [-2.46, -2.15, -0.1], "O105": [-2.74, 2.16, 1.13], "Si94": [-2.36, 2.87, -0.3], "Si92": [2.9, -2.44, -0.49], "Si75": [-0.01, -2.67, -2.92], "O221": [0.17, -3.2, 2.38], "Si78": [-2.7, 0.13, -2.94], "O103": [2.24, -3.21, 0.8], "Si74": [2.67, 0.11, -3.01], "Si73": [0.12, 2.75, -2.95], "O255": [-3.17, 0.06, 2.72], "O107": [-3.22, -2.33, 1.38], "O98": [4.0, -1.35, 0.07]}, "PBEsol's initial-state changes of the near atoms' lines, with no hole, eV": {"Si89 2p": -1.21, "O97 1s": -0.82, "Si86 2p": -0.59, "Si83 2p": -0.6, "Si96 2p": -0.5, "O105 1s": -0.36, "Si94 2p": -0.45, "Si92 2p": -0.46, "Si75 2p": -0.43, "O221 1s": -0.13, "Si78 2p": -0.42, "O103 1s": -0.35, "Si74 2p": -0.38, "Si73 2p": -0.37, "O255 1s": -0.16, "O107 1s": -0.27, "O98 1s": -0.41}}], "agreement_of_the_functionals_on_the_changes": {"margin": 0.1, "all methods": {"on_each_atom's_sign": {"agree": 2, "disagree": 0, "too_close_to_tell": 1}, "on_each_pair's_order": {"agree": 3, "disagree": 0}}, "r²SCAN against HSE06": {"on_each_atom's_sign": {"agree": 2, "disagree": 0, "too_close_to_tell": 1}, "on_each_pair's_order": {"agree": 3, "disagree": 0}, "mean_difference": 0.01, "mean_absolute_difference_as_percent_of_the_mean_size": 1.7, "mean_absolute_difference_in_changes_between_atoms_as_percent_of_their_mean_size": 2.5}, "PBEsol against HSE06": {"on_each_atom's_sign": {"agree": 2, "disagree": 0}, "on_each_pair's_order": {"agree": 1, "disagree": 0}, "mean_difference": 0.135, "mean_absolute_difference_as_percent_of_the_mean_size": 9.5, "mean_absolute_difference_in_changes_between_atoms_as_percent_of_their_mean_size": 15.8}}, "median minutes for one hole on 32 CPUs, with each functional starting from the last one's orbitals": {"PBEsol": 11.0, "r²SCAN": 12.6, "HSE06": 64.8}, "run_times": ["single points of the ground state in VASP, in PBEsol, then r²SCAN, then HSE06, 4 runs (288 to 289 atoms): 4,168 to 9,628 s each on 32 vCPUs (AMD EPYC).", "single points with a core hole in VASP, in PBEsol, then r²SCAN, then HSE06, 22 runs (288 to 289 atoms): 3,257 to 20,415 s each on 32 vCPUs (AMD EPYC, Intel Xeon).", "single points with a core hole and no empty bands in VASP, from PBEsol's ground state, in PBEsol, 2 runs (289 atoms): 731 to 908 s each on 32 vCPUs (AMD EPYC, Intel Xeon).", "single points with a core hole in VASP, in PBEsol, then r²SCAN, 2 runs (288 atoms): 3,841 to 3,986 s each on 32 vCPUs (AMD EPYC)."]}